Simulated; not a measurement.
{"formula": "CdP2", "space_group": "P4_32_12", "property": "surface energy and band edges", "of": {"face": "(0 0 1)", "termination": "Cd, with P at 0.33 Å beneath it as cut"}, "method": {"name": "r²SCAN on a slab, with HSE06 for the band edges that are marked so", "program": "dft", "known_error": "In our tests on ten faces, ionisation energies were on average 0.4 eV off in HSE06 and 0.8 in r²SCAN, and up to 1.1 and 1.7 too low (MgO), and seven faces' affinities 0.3 and 0.4 eV off on average, and up to 0.9 and 1.2; the surface energy is untested."}, "notes": ["The cut breaks 7.1 Cd–P (2.55 Å) bonds per nm², for the two new faces together.", "The slab is bare and stoichiometric. A learned potential (PET-OMat) chose its cut and starting positions, from which r²SCAN relaxed it, with its middle held. A reconstruction may have been missed.", "The remaining notes are on the crystal's structure and ground state.", "The gap in r²SCAN is typically 20 to 30% too narrow, by our tests."], "values": {"surface_energy_J_per_m2": 0.49, "ionisation_energy_eV": 4.79, "electron_affinity_eV": 3.14, "ionisation_energy_hse06_eV": 5.01, "electron_affinity_hse06_eV": 2.87, "gap_at_face_eV": 1.66, "tensile_surface_stress_averaged_over_directions_N_per_m": -0.1, "outer_atoms_move_out_from_slab_middle_A": {"Cd": -0.41}}, "structure": {"cell": {"a": 5.317, "c": 19.838}, "sites": [["Cd", "8b", 0.1264, 0.3477, 0.2016], ["P", "8b", 0.0202, 0.0231, 0.626], ["P", "8b", 0.1925, 0.7147, 0.4348]], "relaxed_in": "r²SCAN", "starting_structure": "a calculated one from the Materials Project", "slab": {"atoms": 48, "thickness_A": 39.7, "surface_cell": {"a": 5.32, "b": 5.32, "gamma": 90.0}}}, "ground_state": {"method": "r²SCAN", "program": "dft", "energy_above_hull_meV_per_atom": 0, "magnetic_order": "none"}, "run_times": {"this_property": ["The learned potential PET-OMat, first guess at the structure, which DFT may not use (24 atoms): 11 s on 4 vCPUs (AMD EPYC).", "The learned potential PET-OMat, screening and relaxations of candidate slabs, 4 runs: from 99 s (at most 128 atoms, 1 face) to 6.2 min (at most 128 atoms, 13 faces) on 16 vCPUs (AMD EPYC), summing to 14 min.", "r²SCAN relaxation in a fixed cell, 10 runs (cell with vacuum): from 16 s (24 atoms, 16 k-points, 4 steps) to 6.6 min (120 atoms, 14 k-points, 7 steps) on 16 vCPUs (AMD EPYC), summing to 20 min.", "r²SCAN single point, 4 runs (24 atoms): from 19 s (9 k-points, cell with vacuum) to 49 s (84 k-points) on 4 vCPUs (AMD EPYC), summing to 2.0 min.", "r²SCAN single point, 12 runs: from 18 s (48 atoms, 4 k-points, cell with vacuum) to 5.6 min (120 atoms, 33 k-points, cell with vacuum) on 16 vCPUs (AMD EPYC), summing to 19 min.", "r²SCAN single point with band energies, 3 runs (cell with vacuum): from 57 s (48 atoms, 16 k-points, bands at 24 k-points) to 11 min (120 atoms, 33 k-points, bands at 13 k-points) on 16 vCPUs (AMD EPYC), summing to 14 min.", "r²SCAN single point with band energies, 2 runs (24 atoms, bands at 1 k-point): 16 s (16 k-points) and 19 s (18 k-points) on 4 vCPUs (AMD EPYC).", "HSE06 single point with band energies (24 atoms, 18 k-points, bands at 4 k-points): 69 s on 16 vCPUs (AMD EPYC).", "HSE06 single point, 3 runs (cell with vacuum): from 3.9 min (24 atoms, 9 k-points) to 81 min (48 atoms, 4 k-points) on 16 vCPUs (AMD EPYC), summing to 2.5 h.", "HSE06 single point (72 atoms, 4 k-points, cell with vacuum): 1.9 h on 32 vCPUs (AMD EPYC).", "Together these used 118 vCPU-hours.", "These runs were for 4 cuts of its faces together."]}}